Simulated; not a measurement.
{"formula": "Ti3AlC2", "space_group": "P6_3/mmc", "property": "the elastic constants, and the bulk, shear and Young's moduli", "method": {"name": "small strains, starting from the crystal as relaxed in rVV10", "program": "VASP 6.6.1", "run_in": "rVV10", "as_run": ["VASP strained the relaxed crystal, in rVV10."], "in_general": "The cell is strained slightly along each independent direction, its atoms are relaxed, and the elastic constants are read from the stresses, in the ground state's own method and magnetic order. The moduli are Hill's means for a dense polycrystal at 0 K. They say how a perfect crystal gives at first, and nothing of when it yields or breaks. Our DFT code, VASP or ABINIT gives the forces and stresses, and our own scripts fit the constants to them. Outside our DFT code they also relax the atoms, and they correct VASP's stress for its cutoff."}, "notes": ["VASP strained the relaxed crystal, in rVV10."], "values": {"bulk_modulus_in_GPa": 156, "shear_modulus_in_GPa": 126, "Young's_modulus_in_GPa": 297}, "structure": {"cell": {"a": 3.091, "c": 18.676}, "sites": [["Ti", "2a", 0, 0, 0], ["Ti", "4f", "1/3", "2/3", 0.1276], ["Al", "2b", 0, 0, 0.25], ["C", "4f", "1/3", "2/3", 0.5697]], "relaxed_in": "rVV10", "starting_structure": "a calculated one from the Materials Project"}, "notes_on_the_results": {"notes": ["Elastic constants in GPa (atoms relaxed under strains of about 2%, x along a and y in the plane of a and b): C₁₁ = 346, C₁₂ = 74.9, C₁₃ = 69.0, C₃₃ = 293, C₄₄ = 119.", "A polycrystal, by Hill's mean: bulk modulus 156 GPa, shear modulus 126 GPa, Young's modulus 297 GPa, Poisson's ratio 0.18."]}, "run_times": {"this_calculation": ["The learned potential PET-OMat, finite-difference Hessian to precondition DFT's relaxation, 4 runs (12 atoms): 5 s each on 4 vCPUs (AMD EPYC), summing to 20 s.", "VASP, rVV10 relaxation in a fixed cell for the elastic constants, 4 runs (12 atoms, 1,083 k-points, 3 steps): 8.3 to 21 min each on 16 vCPUs, summing to 57 min.", "Together these used 15 vCPU-hours."]}}